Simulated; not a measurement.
{"material": "amorphous Si₄₃N₃₁H₂₆ at 1.986 g/cm³", "nominal_atomic_percent": {"H": 26.0, "N": 31.0, "Si": 43.0}, "how_its_cells_were_made": "Learned potentials (NEPs) cooled 6 melts of about 123 atoms (starting temperature 3300 to 3700 K) at 7.1 to 33 K/ps, at the stated density. Of several coolings of each, the amorphous one of lowest energy was annealed by the learned potential PET-MAD. The amorphous ones were 4 from NEP89 and 2 from the NEP fitted to PBEsol. VASP, in r²SCAN+rVV10 without spin, then relaxed each glass's atoms at 0 K. Springs hindered gas molecules from forming while it was hot. The density is an input. So fast a quench leaves far more dangling bonds than a real film has, and the composition may really crystallise or unmix.", "cell": "Number 3 of 6. One cell's values scatter about the glass's.", "atoms_in_the_cell": {"H": 32, "N": 38, "Si": 52}, "structure": {"method": "A learned potential's quench, last relaxed in r²SCAN+rVV10 by our DFT code.", "cubic_cell_side_angstrom": 11.919, "positions_angstrom": {"H": [[8.6, 1.79, 0.03], [4.56, 11.22, 11.46], [8.44, 4.31, 4.08], [10.48, 2.54, 9.24], [2.01, 6.11, 7.88], [11.67, 5.57, 3.89], [10.38, 10.49, 6.95], [5.41, 2.75, 9.94], [8.03, 9.15, 4.13], [5.07, 10.02, 9.52], [4.97, 7.7, 10.21], [5.52, 7.22, 0.5], [2.94, 11.11, 5.24], [0.01, 0.32, 5.45], [10.52, 10.64, 2.43], [10.92, 2.59, 4.95], [4.01, 0.43, 7.2], [6.12, 2.33, 6.73], [8.02, 9.26, 6.56], [8.64, 6.56, 5.32], [10.41, 5.1, 2.51], [0.02, 9.65, 4.9], [3.06, 8.66, 10.02], [0.56, 4.03, 1.69], [6.97, 10.76, 11.22], [5.6, 3.93, 2.32], [5.34, 0.62, 5.16], [9.61, 10.83, 0.13], [8.65, 4.26, 11.08], [4.46, 5.62, 11.87], [8.03, 3.78, 8.92], [4.42, 0.9, 10.51]], "N": [[3.67, 9.09, 7.51], [9.46, 10.06, 11.4], [10.06, 4.64, 1.67], [11.67, 3.15, 4.56], [5.44, 3.3, 9.09], [3.95, 3.74, 6.76], [11.88, 10.96, 10.23], [4.06, 6.52, 6.4], [10.61, 5.2, 6.25], [10.25, 8.91, 9.05], [10.95, 7.94, 6.49], [7.67, 5.88, 0.83], [6.29, 7.15, 3.01], [7.3, 8.9, 1.04], [5.67, 8.66, 5.33], [1.96, 1.99, 5.73], [6.43, 5.06, 7.29], [8.86, 6.8, 7.91], [1.72, 7.98, 5.92], [0.81, 0.65, 7.92], [11.38, 2.48, 9.7], [0.79, 9.74, 7.86], [6.87, 5.83, 9.94], [6.17, 7.66, 7.83], [2.71, 11.12, 9.3], [2.25, 11.0, 5.98], [4.15, 1.1, 7.95], [9.49, 6.7, 10.62], [8.03, 4.96, 3.41], [7.57, 8.47, 10.06], [1.65, 5.01, 5.62], [7.65, 6.83, 5.44], [5.57, 4.86, 4.7], [11.71, 8.23, 11.25], [2.21, 1.96, 9.8], [1.18, 3.63, 7.85], [11.51, 6.18, 8.82], [0.02, 5.42, 11.52]], "Si": [[2.36, 6.44, 6.24], [2.24, 3.54, 6.48], [11.2, 6.65, 10.59], [6.74, 7.26, 1.32], [4.98, 5.03, 6.31], [1.21, 2.32, 4.16], [1.25, 0.5, 6.26], [7.82, 9.56, 11.4], [1.66, 5.06, 10.92], [6.78, 5.89, 4.06], [0.13, 8.18, 5.14], [1.02, 11.12, 8.89], [10.87, 9.6, 10.52], [7.4, 8.66, 5.37], [4.84, 8.06, 6.78], [2.72, 3.68, 3.01], [8.19, 5.68, 11.1], [1.89, 2.75, 11.31], [11.38, 4.18, 0.69], [5.29, 8.54, 3.59], [6.26, 7.45, 9.57], [2.12, 9.46, 6.77], [0.99, 5.15, 8.71], [7.1, 0.45, 2.46], [6.29, 10.08, 1.93], [11.77, 4.77, 5.14], [7.74, 2.21, 1.18], [2.97, 8.6, 0.77], [11.51, 2.2, 11.44], [0.77, 7.47, 2.91], [8.36, 4.55, 1.77], [9.0, 7.78, 9.35], [3.07, 8.08, 3.05], [0.85, 2.18, 8.75], [0.6, 8.68, 0.85], [3.16, 6.31, 0.19], [3.62, 0.23, 2.45], [5.34, 1.2, 3.78], [7.35, 6.52, 7.2], [1.3, 0.56, 2.62], [2.45, 5.89, 2.39], [6.7, 4.43, 8.89], [11.82, 10.82, 1.69], [4.95, 3.58, 3.62], [2.7, 2.02, 1.35], [11.04, 9.31, 7.55], [3.4, 0.78, 9.46], [0.46, 0.02, 11.7], [4.28, 10.56, 0.83], [10.52, 6.43, 7.33], [4.94, 2.55, 7.6], [3.67, 9.7, 9.16]]}}, "density": {"method": "It's an input.", "g_per_cm3": 1.99}, "pressure": {"method": "The static pressure at that density, in r²SCAN+rVV10 by our DFT code.", "known_error": "It was within 1.5 GPa of VASP's in 19 films. It depends on the quench, and isn't a prediction of a deposited film's stress.", "gpa": -1.0}, "thermal_conductivity": {"method": "Calculated by the harmonic theory of Allen and Feldman, in r²SCAN+rVV10 without spin, by our plane-wave PAW DFT code. That relaxed the cell's atoms again at its volume, to 0.003 eV/Å, and found its force constants by perturbation theory, at 500 eV and the k-point (¼, ¼, ¼). They were interpolated to 4×4×4 wavevectors, with the long-ranged forces of the Born charges. A mode's diffusivity sums its couplings to the others by the heat flux, and we gave that sum's delta function a Gaussian's standard deviation of 1.5 meV, which is four spacings of the lower half of the modes. The modes have Bose–Einstein statistics, and the structure is frozen at every temperature. Anharmonicity, the long free paths of sound waves, any electrons' heat and a film's interfaces are left out.", "known_error": "It failed its check, and can read far too low. For 17 films of silicon nitride, silicon and carbon at room temperature, it gave a median 0.7 of the measured value, and 0.4 to 1.0 for eight in ten. It told them apart no better than one constant does. Hydrogenated silicon came out at a third of the measured value, and a bulk diamond-like carbon at under a tenth. Three carbon films read 0.8 to 1.5 at room temperature, and 0.4 to 0.9 at 100 K.", "cautions": ["Some of these results are doubtful; see the notes after them."], "at_300_k_w_per_m_k": 0.6, "along_x_y_and_z_at_300_k_w_per_m_k": [0.517, 0.682, 0.599], "by_temperature_w_per_m_k": {"100 K": 0.288, "150 K": 0.407, "200 K": 0.492, "250 K": 0.554, "300 K": 0.6, "400 K": 0.661, "500 K": 0.698, "600 K": 0.722}, "notes_on_the_results": {"cautions": ["In this cell, halving or doubling the Gaussian changes the value at 100 K by 10%."]}}, "dielectric_response": {"method": "Perturbation theory in r²SCAN+rVV10 by our DFT code, on a shifted 2×2×2 mesh, with the ions' part from the harmonic modes at Γ. One soft mode can dominate that part in a cell.", "known_error": "These weren't checked against measurements, and defect levels in a quenched cell's gap can inflate them. In 16 cells the electronic constant was a median 7% above that of a method in VASP, and the static one 11%.", "electronic_dielectric_constant": 5.17, "static_dielectric_constant": 7.62, "mean_born_charges_e": {"H": -0.27, "N": -2.5, "Si": 1.99}}, "run_times": ["r²SCAN+rVV10 relaxation, perturbation theory with a field and Allen–Feldman sums in our DFT code (122 atoms): 1,834 s on 16 vCPUs (AMD EPYC)."]}